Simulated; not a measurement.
{"formula": "Ru2BrCl5", "space_group": "Pmmn", "property": "plasma frequency and Fermi velocity", "method": {"name": "r²SCAN+rVV10", "program": "The DFT code and BoltzTraP2 26.3.1", "known_error": "In our tests on 28 metals, its plasma frequencies missed the measured ones by 13% in the median and were mostly too high, most of all in the magnets Fe and FeSn, at 1.7 and 2.6 times the measured."}, "notes": ["BoltzTraP2 interpolated the bands from 273 irreducible k-points. The sums over the Fermi surface are at 300 K, without spin–orbit coupling. The plasma frequency is Drude's, unscreened. All electrons are taken to have one mean free path λ, which isn't calculated. Correlations that make electrons heavier are left out.", "These are the figures of the magnetic order that is given, and can change much with that order.", "The remaining notes are on the crystal's structure and ground state.", "Without a U, r²SCAN+rVV10 can turn an insulating oxide or halide with moments into a metal.", "r²SCAN+rVV10 can give a metal moments that are too large, or that the real one lacks, and can choose the wrong order."], "caution": "Some of these results are doubtful; see the notes after them.", "structure": {"origin_choice": 2, "cell": {"a": 5.642, "b": 10.529, "c": 6.182}, "sites": [["Ru", "4f", 0.5, 0.25, 0.2486], ["Br", "2a", 0.25, 0.25, 0.9193], ["Cl", "2b", 0.25, 0.75, 0.4436], ["Cl", "4e", 0.25, 0.094, 0.3991], ["Cl", "4e", 0.25, 0.5942, 0.9012]], "relaxed_in": "r²SCAN+rVV10", "starting_structure": "a calculated one, made by putting other elements into a structure from the Materials Project or the Crystallography Open Database and relaxing it with the learned potential PET-OMat"}, "values": {"plasma_frequency_eV": 2.18, "rms_fermi_velocity_1e5_m_per_s": 2.77, "resistivity_times_mean_free_path_1e-16_ohm_m2": 34.3, "lowest_plasma_frequency_eV": 0.79, "highest_plasma_frequency_eV": 3.59, "resistivity_times_mean_free_path_along_best_axis_1e-16_ohm_m2": 14.3, "resistivity_times_mean_free_path_along_worst_axis_1e-16_ohm_m2": 121, "spin_polarisation_of_current_percent": -13}, "ground_state": {"method": "r²SCAN+rVV10", "program": "dft", "energy_above_hull_meV_per_atom": 9, "magnetic_order": "ferromagnetic", "kind_of_order_is_decided_in_this_method": false}, "notes_on_the_results": {"notes": ["The plasma frequency is 3.59 eV along a, 0.84 along b and 0.79 along c, with a root mean square of 2.18.", "The resistivity times λ is 14.3 × 10⁻¹⁶ Ω m² along a, 105 along b and 121 along c, with a harmonic mean of 34.3.", "The mean plasma frequency is 1.44 eV for the majority spin and 1.64 eV for the minority spin, which add in squares. In these sums the two spins have 0.08 and 0.46 states per eV and atom, with root-mean-square velocities of 4.78 and 2.25 × 10⁵ m/s. With one relaxation time, the current's spin polarisation is 13%, in favour of the minority spin.", "Its free electrons move almost only along one direction. Such a metal often opens a gap by a Peierls distortion, which needs a larger cell or less symmetry than the relaxation allows.", "The remaining notes are on the crystal's structure and ground state.", "The magnetic order is undecided, since the lowest states are too close to rank with confidence."]}, "run_times": {"this_property": ["r²SCAN+rVV10 single point with band energies, 5 runs (16 atoms, 280 k-points, spin-polarised): from 27 s (bands at 115 k-points) to 76 s (bands at 320 k-points) on 16 vCPUs, summing to 4.5 min.", "BoltzTraP2, band interpolation and Boltzmann transport, 3 runs (16 atoms, 16 bands): from 5 s (115 irreducible k-points) to 6 s (273 irreducible k-points) on 4 vCPUs (Intel Xeon), summing to 17 s.", "Together these used 72 vCPU-minutes."]}}